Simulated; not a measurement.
{"film": "amorphous InGaZnO₄ of low density (5.53 g/cm³)", "defect": "one added H", "method": "Plane-wave PAW DFT in VASP 6.6.1, with the potentials In_d, Ga_d_GW, Zn, O and H, at 450 eV, in a periodic amorphous cell of about 72 metal atoms, made self-consistent at the one k-point (¼, ¼, ¼). Each run begins with a rough one in PBEsol, which in a charged cell gives a BRMIX warning, as it starts from neutral atoms. Every run is a single point at a structure that r²SCAN relaxed in our DFT code, in a cell that a learned potential had quenched. A defect's structure is a minimum from a search about one site. It needn't be the lowest there, nor its charge the stable one. The cell has one defect for about 100 O, and a uniform background cancels any charge. Its O are matched to the perfect film's by the least movement, which also names any vacant site, and a distance from the defect is from the nearest of that site and its H. r²SCAN and LAK are meta-GGAs, and HSE06 is a screened hybrid. A shift is a core electron's binding energy, as XPS sees it, less its element's mean in the perfect cell. An initial-state shift has no hole, and is that of the depth of r²SCAN's 1s level, for the metals too. A shift with the hole comes from the cost in total energy of taking an electron from one atom's O 1s, In 3d, Ga 2p or Zn 2p shell and out of the cell, while the valence electrons relax, without spin, and the atoms and the other core electrons are held. That cost less the 1s level's depth is set against its mean over eight O, or two atoms of that metal, drawn at random from the perfect cell, and the difference is added to the initial-state shift. A defect's cell is aligned with the perfect one on the levels of the half of the atoms that lie furthest from the defect. The atoms described are any hydroxyl's O, the nearest metal to any H on metal and, where electrons are trapped, the nearby metal or pair of metals whose spheres gain most s electrons in r²SCAN. Beside an H, those must also match the metals that hold the electrons in our DFT code. If that leaves no O or no metal, the most changed one is added, which is that within 4 Å whose 1s level the defect moves most, up or down. In, Ga and Zn count as bonded to O within 2.65, 2.35 and 2.5 Å, and to H within 2.45, 2.2 and 2.25, and H to O within 1.3.", "film's_making": "The film is modelled by 8 cubic, periodic and stoichiometric cells of 168 atoms, with no surface and no hydrogen of their own. A learned potential cooled each from a melt, at 10 K/ps from 1,900 to 700 K, in a swollen box that it then released, which left it less dense, with wider voids. r²SCAN relaxed the cells to zero pressure, though a cube keeps a shear stress of about 1 GPa, and aged them: it put a vacancy (neutral, and +2) or a proton at each O, or a hydride beside each metal atom, relaxed, undid that and relaxed again, and kept any form that was over 0.04 eV lower with no O–O or metal–metal bond. A wider search can still find lower ones. A sputtered or ALD film isn't made so, and its structure may differ.", "known_errors": "An initial-state shift can have the wrong sign beside a defect: in our first 450 or so defects, r²SCAN's hole added 0.4 to 1.0 eV at a hydroxyl, and took 0.3 to 1.0 eV from a metal with trapped electrons, 0.2 ± 0.1 from a hydride's metal and 0.1 ± 0.2 from an O beside a vacancy. Beside a charged defect that was alone, with no free carriers, the shifts would be roughly 0.2 eV higher for each positive charge and lower for each negative one, which can be 100% of them, and that isn't added. The few drawn atoms leave the zero of the shifts with a hole unsure by about 0.04 eV, or 8% of a shift of 0.5 eV. In five defects' cells, a cutoff of 600 eV or four k-points moved r²SCAN's shifts by at most 0.01 eV, or 2% of their mean size. Between gases, such shifts were within about 5% of those of PySCF with all electrons, though each metal had only two or three gases. No larger cell was tried, and no second code has repeated a film.", "lab_check": "Against hydroxyls' measured O 1s shifts in eight crystalline hydroxides and oxyhydroxides, r²SCAN's were 14% (0.16 eV) off on average, mostly too small, which passes our bar of 25%. LAK's and HSE06's were 12% off. In amorphous InGaZnO₄, ZnGa₂O₄ and ZnAl₂O₄, seven separations of O 1s from a metal's line, less the same in that metal's own oxide, were 92% (0.23 eV) off in r²SCAN, which misses that bar, though the sources themselves scatter by 0.1 to 0.3 eV. The shifts of metal–metal bonds in GaSe and InSe had the right sign and were 33% too small, but are too few for a test. No shift at a vacancy or a hydride was checked.", "series": "XPS shifts: added H atoms in amorphous InGaZnO₄ of low density (5.53 g/cm³)", "cell": {"name": "cell 8, site 142", "atoms_with_no_defect": "In24 Ga24 Zn24 O96", "side_Å": 13.19, "film's_density_g/cm³": 5.53}, "charge": "−1", "hydrogen_is": "a hydroxyl", "atoms_within_4_Å_of_the_defect_or_described_below,_by_their_numbers_in_this_cell,_xyz_in_Å": "H 168: 0.00 0.00 0.00; O 147: -0.59 -0.14 0.82; O 97: 1.01 0.11 -1.18; Ga 36: 0.50 0.36 2.29; Ga 34: -2.17 -1.19 0.27; Zn 51: 0.28 -1.51 -2.00; Zn 58: 0.62 1.65 -2.09; O 75: 2.22 0.03 1.73; O 142: -1.42 -2.12 -1.21; O 124: -2.59 0.77 -0.86; In 20: 2.69 -0.94 -0.15; O 100: 1.36 -2.47 -0.64; O 160: 0.86 2.19 2.23; O 134: -1.64 -2.70 1.54; O 159: -0.68 3.01 -1.78; O 93: -0.15 -0.83 3.57; O 99: -2.94 -0.46 2.17; In 14: -2.24 2.97 -0.39; Zn 70: 2.70 2.02 1.68; Ga 39: -1.73 -1.62 3.03; Ga 46: -2.62 0.67 -2.74; In 3: -2.66 1.69 2.65; In 1: -0.47 3.80 2.48", "about_this_form": ["Its H is bonded as at charge +1, and metals nearby trap the two further electrons. Except in Ga-rich films with no In, such forms nearly always lie over their site's form at +1 in HSE06, even with the Fermi level at the conduction edge.", "The film doesn't go back once this defect is undone, so its changes include a lasting rearrangement."], "atoms": [{"line": "O 1s of atom 147", "is": "a hydroxyl's O", "neighbours_(and_how_many_O_each_metal_has)": "Ga at 1.90 Å (4 O), Ga at 1.97 Å (6 O); H at 1.021 Å", "from_the_defect_Å": 1.02, "in_the_perfect_film": "In at 2.08 Å (5 O), In at 2.12 Å (5 O), In at 2.13 Å (5 O)", "moved_from_there_Å": 2.59, "initial-state_shift_in_r²SCAN_eV": 0.42, "of_which_the_change_from_the_perfect_film_eV": 0.89, "shift_with_the_hole_eV": {"r²SCAN": 0.95, "LAK": 1.05, "HSE06": 0.94}}, {"line": "In 3d of atom 3", "is": "a metal with a share of the trapped electrons", "neighbours": "O at 2.14, 2.18 and 2.22 Å; nearest metal In at 3.05 Å", "from_the_defect_Å": 4.12, "in_the_perfect_film": "O at 2.07, 2.08, 2.14, 2.18 and 2.27 Å; nearest metal Zn at 3.02 Å", "moved_from_there_Å": 0.79, "s_electrons_gained_in_r²SCAN": 0.21, "initial-state_shift_in_r²SCAN_eV": 0.46, "of_which_the_change_from_the_perfect_film_eV": 0.18, "shift_with_the_hole_eV": {"r²SCAN": -0.21, "LAK": -0.18, "HSE06": -0.24}}, {"line": "In 3d of atom 1", "is": "a metal with a share of the trapped electrons", "neighbours": "O at 2.07, 2.10, 2.13 and 2.15 Å; nearest metal In at 3.05 Å", "from_the_defect_Å": 4.56, "in_the_perfect_film": "O at 2.06, 2.11, 2.12, 2.13 and 2.18 Å; nearest metal In at 3.21 Å", "moved_from_there_Å": 0.15, "s_electrons_gained_in_r²SCAN": 0.05, "initial-state_shift_in_r²SCAN_eV": 0.28, "of_which_the_change_from_the_perfect_film_eV": 0.63, "shift_with_the_hole_eV": {"r²SCAN": -0.1, "LAK": -0.15, "HSE06": -0.12}}], "other_atoms_within_4_Å": {"columns": "the atom (and its neighbours), its distance from the defect in Å, its initial-state shift in r²SCAN, and the change in that from the perfect film, in eV", "rows": ["O 97 (InZn2) 1.56 -0.15 0.97", "Ga 36 (4 O) 2.37 0.32 0.13", "Ga 34 (6 O, was 5 O) 2.49 0.49 -0.03", "Zn 51 (4 O) 2.53 -0.29 0.34", "Zn 58 (3 O, was 4 O) 2.74 0.54 1.11", "O 75 (InGaZn2) 2.82 0.09 0.33", "O 142 (Ga2Zn2) 2.82 -0.13 0.03", "O 124 (In2Ga2, was InGa2) 2.83 0.37 -0.19", "In 20 (6 O) 2.85 -0.50 0.19", "O 100 (InGaZn) 2.89 -0.72 0.08", "O 160 (InGaZn) 3.24 0.20 0.41", "O 134 (Ga3) 3.52 0.23 -0.20", "O 159 (In2Zn) 3.56 0.02 0.15", "O 93 (InGa2) 3.67 0.77 0.02", "O 99 (InGa2Zn) 3.68 0.57 -0.08", "In 14 (5 O) 3.74 0.32 0.29", "Zn 70 (3 O, was 4 O) 3.77 0.94 0.43", "Ga 39 (4 O) 3.85 0.15 -0.07", "Ga 46 (4 O) 3.85 0.29 -0.02"]}, "initial-state_shifts_in_r²SCAN_of_the_cell's_95_O_other_than_a_hydroxyl's": {"mean_change_from_the_perfect_film_of_the_10_within_4_Å_eV": 0.15, "greatest_eV": {"here": 1.22, "at_the_same_sites_in_the_perfect_film": 1.15}, "number_over_+0.8_eV": {"here": 1, "at_the_same_sites_in_the_perfect_film": 2}}, "rough_addition_to_the_shifts_beside_the_defect_if_it_were_alone,_with_no_background_or_free_carriers,_as_a_point_charge_in_the_film's_calculated_static_permittivity_eV": -0.24, "mean_seconds_for_one_hole_on_16_vCPUs,_with_the_last_two_starting_from_r²SCAN's_orbitals": {"the start in PBEsol": 265, "r²SCAN": 409, "LAK": 505, "HSE06": 2753}, "run_times": ["r²SCAN ground state, with core levels and field gradients, in VASP, 2 runs (168 to 169 atoms): 594 to 925 s each on 16 vCPUs (AMD EPYC, Intel Xeon).", "single points with a core hole in r²SCAN, then LAK, then HSE06, in VASP, 3 runs (169 atoms): 3,847 to 4,006 s each on 16 vCPUs (AMD EPYC).", "LAK ground state, with core levels and field gradients, in VASP (169 atoms): 752 s on 16 vCPUs (Intel Xeon).", "HSE06 ground state, with core levels and field gradients, in VASP (169 atoms): 2,883 s on 16 vCPUs (Intel Xeon)."]}